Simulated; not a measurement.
{"formula": "Y4MgZn3", "space_group": "Pmmm", "property": "surface energy and work function", "of": {"face": "(0 1 1)", "terminations": ["YZn, with YZn at 1.10 Å and YZn at 2.20 Å beneath it as cut", "YMg, with YZn at 1.19 Å beneath it as cut"]}, "method": {"name": "r²SCAN on a slab", "program": "dft", "known_error": "In our r²SCAN tests, work functions were 0.2 eV too low on average and up to 0.7 (37 faces of 16 crystals), and five elements' mean surface energies within 21% of measurement; compounds' are untested."}, "notes": ["The surface stress is rough: in our test on one face of a metal, it went from 0.8 to 1.9 N/m with the mesh and the thickness.", "The cut breaks 19.3 Y–Zn (3.14 to 3.20 Å), 9.6 Y–Mg (3.14 to 3.24 Å) and 4.8 Y–Y (3.53 Å) bonds per nm², for the two new faces together.", "The slab's two sides differ, so its energy and stress are their means, and any pair of numbers is in the order of the terminations.", "The slab is bare and stoichiometric. A learned potential (PET-OMat) chose its cut and starting positions, from which r²SCAN relaxed it, with its middle held. A reconstruction may have been missed, and no other thickness was tried."], "structure": {"cell": {"a": 3.631, "b": 5.124, "c": 10.224}, "sites": [["Y", "1a", 0, 0, 0], ["Y", "1c", 0, 0, 0.5], ["Y", "2r", 0, 0.5, 0.2627], ["Mg", "1f", 0.5, 0.5, 0], ["Zn", "1h", 0.5, 0.5, 0.5], ["Zn", "2s", 0.5, 0, 0.2418]], "relaxed_in": "r²SCAN", "starting_structure": "a calculated one from the Alexandria database", "slab": {"atoms": 24, "thickness_A": 13.7, "surface_cell": {"a": 3.63, "b": 11.44, "gamma": 90.0}}}, "values": {"mean_surface_energy_J_per_m2": 1.23, "work_function_eV": [3.47, 3.06], "mean_tensile_surface_stress_averaged_over_directions_N_per_m": 0.9, "outer_atoms_move_out_from_slab_middle_A": [{"Zn": -0.3, "Y": -0.2}, {"Y": -0.29, "Mg": 0.31}]}, "ground_state": {"method": "r²SCAN", "program": "dft", "energy_above_hull_meV_per_atom": 16, "magnetic_order": "none"}, "notes_on_the_results": {"notes": ["Another cut of this face gives 1.22 J/m², as the mean of its two sides."]}, "run_times": {"this_property": ["The learned potential PET-OMat, first guess at the structure, which DFT may not use (8 atoms): 7 s on 4 vCPUs (AMD EPYC).", "The learned potential PET-OMat, screening and relaxations of candidate slabs, 3 runs (at most 112 atoms): from 34 s (1 face) to 2.8 min (12 faces) on 16 vCPUs (AMD EPYC), summing to 4.5 min.", "r²SCAN relaxation in a fixed cell, 5 runs (cell with vacuum): from 36 s (16 atoms, 80 k-points, 4 steps) to 82 s (24 atoms, 40 k-points, 4 steps) on 16 vCPUs (Intel Xeon), summing to 5.4 min.", "r²SCAN single point, 8 runs: from 15 s (8 atoms, 1,170 k-points) to 74 s (24 atoms, 90 k-points, cell with vacuum) on 16 vCPUs (Intel Xeon), summing to 5.3 min.", "Together these used 4.1 vCPU-hours.", "These runs were for 5 cuts of its faces together."]}}